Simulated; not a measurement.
{"formula": "Y2Pd2Cu", "space_group": "C2/m", "property": "Bader charges", "method": {"name": "r²SCAN, with Bader's analysis of the density", "program": "our DFT code", "known_error": "In our tests on over 100 crystals, our DFT code's and VASP's mean charges of an element differed by 0.01 e in the median, and by about 0.3 e at most, in perchlorates, where our DFT code's match a calculation with all the electrons."}, "notes": ["Sites are numbered by element in the order of the structure's list, and are given only where an element's atoms differ by 0.05 e or more.", "A Bader charge is not an oxidation state: in a salt it's usually smaller, and in an alloy it also counts how the atoms share the space.", "Our own script averages the atoms' charges, and gives any maximum of the density on a bond between two like atoms of a non-metal or metalloid to those atoms.", "Electrons between the atoms, as in an electride, count as an atom's unless the density has a maximum there."], "values": {"mean_charges_e": {"Y": 1.67, "Pd": -1.36, "Cu": -0.62}, "charges_of_unlike_sites_e": {"Pd1": -1.06, "Pd2": -1.67}, "mean_basin_volumes_Å3": {"Y": 16.0, "Pd": 25.6, "Cu": 17.5}}, "structure": {"cell": {"a": 10.187, "b": 3.885, "c": 11.01, "beta": 112.4}, "sites": [["Y", "4i", 0.0004, 0, 0.1604], ["Y", "4i", 0.1826, 0, 0.6101], ["Pd", "4i", 0.3442, 0, 0.9528], ["Pd", "4i", 0.4644, 0, 0.6138], ["Cu", "4i", 0.2973, 0, 0.1784]], "relaxed_in": "r²SCAN", "starting_structure": "a calculated one from the Alexandria database"}, "ground_state": {"method": "r²SCAN", "program": "our DFT code", "energy_above_hull_meV_per_atom": 44, "magnetic_order": "none"}, "run_times": {"this_property": ["Our DFT code, r²SCAN single point with Bader charges (10 atoms, 540 k-points): 30 s on 16 vCPUs (Intel Xeon)."]}}